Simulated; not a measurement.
{"formula": "Ag6InGa", "space_group": "R-3", "property": "optical response and colour of a metal", "method": {"name": "r²SCAN", "program": "dft", "known_error": "In our tests on 21 metals, its reflectance near 633 nm missed the measured one by 4 percentage points in the median, but by 19 to 28 in copper, TiN and AuAl₂, and in an earlier test by 38 in VN."}, "notes": ["The spectrum is that of independent particles, without local fields or spin–orbit coupling. The free electrons' damping isn't calculated, but taken as 0.1 eV. The transitions between bands are smeared by 0.1 eV, and their lifetimes, which would smooth peaks and dips, are left out.", "A reflectance is a flat surface's at normal incidence, and the colour is that of its mirror reflection in daylight. They and ε are means over polarisations. The film is free-standing and has that mean ε, and the sunlight is AM1.5G. The sphere is far smaller than the wavelength, and a value for a range is a mean over photon energy.", "r²SCAN puts the filled d bands of Ag too high, so any transitions from them begin too low, in a true metal by some tenths of an eV.", "The lowest plasmon is taken as the first energy at which ε₁ rises through zero with an ε₂ under 2, or under 5 if that zero is sharp."], "values": {"unscreened_plasma_energy_of_free_electrons_eV": 6.2, "least_unscreened_plasma_energy_over_polarisations_eV": 5.91, "polarisation_of_plasmon_and_onset": "none, as they are those of the mean ε", "lowest_plasmon_eV": null, "interband_onset_eV": null, "reflectance_percent": {"450 nm": 70, "550 nm": 74, "633 nm": 78, "650 nm": 78}, "permittivity_at_633_nm": {"ε1": -19, "ε2": 14}, "interband_ε2": {"0.5 eV": 76, "0.75 eV": 84, "1 eV": 57, "1.25 eV": 34, "1.5 eV": 23, "2 eV": 13, "3 eV": 7.3, "5 eV": 3.3}, "plasmonic_quality_−ε1/ε2_at_633_nm": 1.4, "colour_CIELAB": {"L*": 89, "a*": 1, "b*": 4, "C*": 4}, "sunlight_absorbed_by_an_opaque_piece_percent": 23, "daylight_through_a_10_nm_film_percent": 29, "width_of_hyperbolic_range_eV": 0.0, "absorption_of_a_small_sphere_in_water_um2_per_um3": {"400 to 700 nm": 17, "700 to 1350 nm": 2.7}, "mean_interband_ε2_from_800_to_2500_nm": 55}, "structure": {"cell": {"a": 7.71, "c": 8.567}, "sites": [["Ag", "18f", 0.0075, 0.3057, 0.243], ["In", "3a", 0, 0, 0], ["Ga", "3b", 0, 0, 0.5]], "relaxed_in": "r²SCAN", "starting_structure": "a calculated one from the Alexandria database"}, "ground_state": {"method": "r²SCAN", "program": "dft", "energy_above_hull_meV_per_atom": 55, "magnetic_order": "none"}, "notes_on_the_results": {"notes": ["The free electrons' plasma energy is 6.20 eV (6.3 across c and 5.9 along c). The mean ε₁ first rises through zero at 7.33 eV, but with an ε₂ of 2.0 that is too damped to count as a plasmon. With such a loss a zero counts only if its width is under a fifth of its energy, and this one's width is 5.21 eV. The mean ε has no plasmon up to 22 eV.", "The mean ε₂ of the transitions between bands is already over 1 at 0.3 eV, the lowest energy that is looked at, so no onset is given.", "At 633 nm, by axis, ε is −22 + 12i across c and −12 + 18i along c. Depending on the polarisation, it reflects 83% across c and 67% along c, a contrast of 16 points.", "The absorption of a small sphere of it in water has no strong, clear peak between 0.5 and 5 eV, but rises to 129 μm² per μm³ by 5 eV. The sphere's plasmon needs ε₁ near −3.5 and a small ε₂.", "From 7.24 eV to 7.44 eV, ε₁ is negative for one polarisation and positive for another. But to count as hyperbolic it has to be larger in size than ε₂ in both, and no such range is 0.05 eV wide. Within that stretch it comes nearest at 7.30 eV, where ε is −0.08 + 2.0i across c and 0.08 + 2.0i along c.", "The remaining notes are on the crystal's structure and ground state.", "The crystal's relaxation began in space group P-1 with 8 atoms in the primitive cell, and ended within 0.03 Å of the higher symmetry of space group R-3."]}, "run_times": {"this_property": ["r²SCAN single point with independent-particle optics (8 atoms, 432 k-points, 116 bands, k·p interpolation between the k-points): 59 s on 16 vCPUs (AMD EPYC)."]}}